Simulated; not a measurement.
{"formula": "Sr3Fe2WO9", "space_group": "C2/m", "property": "band gap", "method": {"name": "HSE06, without phonons or spin–orbit coupling, but for the values that name the coupling", "program": "dft", "known_error": "In our tests on 44 magnetic insulators of 3d metals, HSE06 missed the measured gap, mostly an edge of absorption, by 0.7 eV on average, and was usually too wide."}, "notes": ["Whether the gap is direct is judged in the zone of the magnetic cell, which is twice as large as the crystal's primitive cell and folds its bands.", "Excitations within a partly filled d shell can absorb light far below this gap.", "That is with the moments along c, and is only an estimate, since a magnet's band edges may be other states in the two methods.", "The remaining notes are on the crystal's structure and ground state.", "r²SCAN+U can choose the wrong magnetic order, or give one to a crystal that really has none."], "structure": {"cell": {"a": 17.591, "b": 7.945, "c": 5.555, "beta": 108.25}, "sites": [["Sr", "4g", 0, 0.233, 0], ["Sr", "8j", 0.159, 0.2408, 0.657], ["Fe", "2c", 0, 0, 0.5], ["Fe", "2d", 0, 0.5, 0.5], ["Fe", "4i", 0.1641, 0, 0.164], ["W", "4i", 0.3326, 0, 0.8348], ["O", "4h", 0, 0.2555, 0.5], ["O", "4i", 0.0778, 0, 0.3056], ["O", "4i", 0.0936, 0, 0.8237], ["O", "4i", 0.2419, 0, 0.5362], ["O", "4i", 0.2661, 0, 0.0486], ["O", "4i", 0.4014, 0, 0.6253], ["O", "4i", 0.4257, 0, 0.1282], ["O", "8j", 0.1694, 0.2585, 0.169]], "relaxed_in": "r²SCAN+U (U = 2.5 eV on Fe and 3 eV on W)", "starting_structure": "a guess, made by putting other elements into another crystal's structure, and relaxing or resizing it with learned potentials"}, "values": {"band_gap_eV": 2.8, "gap_type": "direct", "least_direct_gap_eV": 2.8, "band_gap_with_spin_orbit_eV": 2.78, "sizes_of_the_largest_moments_within_atomic_spheres_μB": {"Fe": 3.96}}, "ground_state": {"method": "r²SCAN+U", "program": "dft", "energy_above_hull_meV_per_atom": 0, "band_gap_eV": 1.97, "band_gap_with_spin_orbit_eV": 1.95, "magnetic_order": "antiferromagnetic"}, "notes_on_the_results": {"notes": ["The gap with spin–orbit coupling is HSE06's, less the 0.02 eV that the coupling takes from the gap in r²SCAN+U on this structure."]}, "run_times": {"this_property": ["HSE06 single point with band energies (60 atoms, 8 k-points, bands at 6 k-points, spin-polarised): 1.7 min on 32 vCPUs (AMD EPYC)."]}}